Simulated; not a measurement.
{"formula": "Ti3SnC", "space_group": "Cmcm", "property": "Mössbauer parameters", "of": {"nucleus": "119Sn"}, "method": {"name": "r²SCAN", "program": "dft", "known_error": "In our tests its isomer shifts missed 27 measured ones by 0.12 mm/s on average, and its splittings were typically a quarter off, and too large for tin(II)."}, "notes": ["The parameters are for atoms at rest. Velocities are for the γ ray of 23.87 keV. The splitting has the sign of eQVzz, for the excited level's tabulated quadrupole moment Q of −132 mb (Stone, IAEA, INDC(NDS)-0833, 2021).", "The isomer shift is against CaSnO₃ or SnO₂, from the density at the nucleus by a straight line that is fitted to the measured shifts of 27 sites. How well it ranks similar crystals hasn't been tested.", "Spin–orbit coupling is left out, which can move the gradients at and beside Sn. In our tests it moved some heavy elements' by next to nothing, and Bi's in Bi₂Se₃ by over half."], "structure": {"cell": {"a": 3.175, "b": 11.408, "c": 8.516}, "sites": [["Ti", "4c", 0, 0.0304, 0.25], ["Ti", "8f", 0, 0.3823, 0.0391], ["Sn", "4c", 0, 0.7448, 0.25], ["C", "4a", 0, 0, 0]], "relaxed_in": "r²SCAN", "starting_structure": "a calculated one from the Alexandria database"}, "values": {"sites": {"Sn": {"isomer_shift_mm_per_s": 1.76, "quadrupole_splitting_mm_per_s": -1.74, "Vzz_1e21_V_per_m2": 20.4, "asymmetry": 0.44, "Vzz_axis": "along a (towards a neighbouring Sn)"}}}, "ground_state": {"method": "r²SCAN", "program": "dft", "energy_above_hull_meV_per_atom": 0, "magnetic_order": "none"}, "notes_on_the_results": {"notes": ["By Löwdin's projections, Sn's valence shell holds 1.40 s and 3.28 p electrons, of which the p orbital along the axis of Vzz holds 0.91 electrons, and the two across it 1.18 each on average. These counts move charge from anions to cations, so they compare only between sites with like neighbours, and to about 0.03 electron. In our tests such counts followed large changes of a gradient, but not always those of about 10%. In a few test crystals an s electron was worth about +3.6 mm/s of shift, and a p electron −0.4."]}, "run_times": {"this_property": ["r²SCAN single point with electric field gradients, 2 runs (10 atoms): 12 s (1,176 k-points) and 18 s (2,880 k-points) on 16 vCPUs (AMD EPYC).", "r²SCAN single point (10 atoms, 648 k-points): 43 s on 4 vCPUs (AMD EPYC).", "Together these used 11 vCPU-minutes."]}}